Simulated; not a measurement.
{"formula": "ZnSnP2O7", "space_group": "P-1", "property": "electric field gradients and quadrupole couplings", "method": {"name": "r²SCAN", "program": "dft", "known_error": "In our tests on 74 crystals, 83 quadrupole couplings of various elements lay typically 10% from the measured ones, and within 25% four times in five, though small ones can be far off."}, "notes": ["The gradients are for atoms at rest. Vzz is the tensor's principal value of largest size. A coupling is the size of eQVzz/h, for the isotope's tabulated quadrupole moment Q (Stone, IAEA, INDC(NDS)-0833, 2021). A site's number counts its element's sites in the structure's order.", "Spin–orbit coupling is left out, which can move the gradients at and beside Sn. In our tests it moved some heavy elements' by next to nothing, and Bi's in Bi₂Se₃ by over half.", "The remaining notes are on the crystal's structure and ground state.", "The gap in r²SCAN is typically 20 to 30% too narrow, by our tests."], "caution": "Some of these results are doubtful; see the notes after them.", "values": {"sites": {"Zn": {"Vzz_1e21_V_per_m2": 7.92, "asymmetry": 0.34, "Vzz_axis": "at 81° to its shortest bond (to O)", "isotope": "67Zn", "quadrupole_coupling_size_MHz": 23.4, "highest_NQR_line_MHz": 6.86}, "Sn": {"Vzz_1e21_V_per_m2": -17.7, "asymmetry": 0.6}, "P1": {"Vzz_1e21_V_per_m2": 4.67, "asymmetry": 0.72}, "P2": {"Vzz_1e21_V_per_m2": 5.24, "asymmetry": 0.12}, "O1": {"Vzz_1e21_V_per_m2": 10.0, "asymmetry": 0.31, "isotope": "17O", "quadrupole_coupling_size_MHz": 6.21, "highest_NQR_line_MHz": 1.83}, "O2": {"Vzz_1e21_V_per_m2": 9.74, "asymmetry": 0.86, "isotope": "17O", "quadrupole_coupling_size_MHz": 6.03, "highest_NQR_line_MHz": 1.63}, "O3": {"Vzz_1e21_V_per_m2": 9.34, "asymmetry": 0.33, "isotope": "17O", "quadrupole_coupling_size_MHz": 5.78, "highest_NQR_line_MHz": 1.7}, "O4": {"Vzz_1e21_V_per_m2": 13.9, "asymmetry": 0.34, "isotope": "17O", "quadrupole_coupling_size_MHz": 8.6, "highest_NQR_line_MHz": 2.53}, "O5": {"Vzz_1e21_V_per_m2": 9.46, "asymmetry": 0.44, "isotope": "17O", "quadrupole_coupling_size_MHz": 5.86, "highest_NQR_line_MHz": 1.7}, "O6": {"Vzz_1e21_V_per_m2": 9.13, "asymmetry": 0.5, "isotope": "17O", "quadrupole_coupling_size_MHz": 5.65, "highest_NQR_line_MHz": 1.62}, "O7": {"Vzz_1e21_V_per_m2": 9.66, "asymmetry": 0.42, "isotope": "17O", "quadrupole_coupling_size_MHz": 5.98, "highest_NQR_line_MHz": 1.74}}}, "structure": {"cell": {"a": 6.816, "b": 6.854, "c": 7.269, "alpha": 70.4, "beta": 85.64, "gamma": 73.87}, "sites": [["Zn", "2i", 0.2106, 0.4609, 0.0798], ["Sn", "2i", 0.268, 0.7786, 0.4065], ["P", "2i", 0.1834, 0.3092, 0.7083], ["P", "2i", 0.3653, 0.8359, 0.8269], ["O", "2i", 0.033, 0.28, 0.5862], ["O", "2i", 0.0809, 0.4106, 0.8653], ["O", "2i", 0.2146, 0.834, 0.6846], ["O", "2i", 0.318, 0.0767, 0.8363], ["O", "2i", 0.3329, 0.4303, 0.5905], ["O", "2i", 0.3338, 0.6959, 0.0335], ["O", "2i", 0.413, 0.2179, 0.2352]], "relaxed_in": "r²SCAN", "starting_structure": "a calculated one from the Materials Project"}, "ground_state": {"method": "r²SCAN", "program": "dft", "energy_above_hull_meV_per_atom": 39, "magnetic_order": "none"}, "notes_on_the_results": {"notes": ["Where the asymmetry is near 1, Vzz's sign and axis say little.", "The remaining notes are on the crystal's structure and ground state.", "Another structure of this formula, one from the Materials Project in space group P2_1/c, lies 7 meV per atom below the crystal."]}, "run_times": {"this_property": ["r²SCAN single point with electric field gradients (22 atoms, 140 k-points): 15 s on 16 vCPUs (AMD EPYC)."]}}